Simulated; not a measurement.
{"formula": "ScNi2", "space_group": "Fd-3m", "property": "relaxed structure and ground state", "method": {"name": "AM05", "program": "VASP 6.6.1", "in_general": "The crystal is relaxed with density functional theory in VASP, a plane-wave PAW code, using AM05, a GGA functional, with spin. DFT starts from a learned potential's guess (PET-MAD or PET-OMat) where that lies near the starting structure, and from the starting structure too where the guess goes far. A few collinear magnetic orders are tried wherever a moment survives, and the relaxation keeps the starting symmetry unless such an order lowers it. All this is at 0 K, for perfectly ordered crystals, without zero-point energy, spin–orbit coupling, a Hubbard U or long-range dispersion forces. VASP gives the energies, forces and stresses, and our own optimiser moves the atoms and the cell, with the stress corrected for the finite cutoff."}, "structure": {"origin_choice": 2, "cell": {"a": 6.814}, "sites": [["Sc", "8a", 0.125, 0.125, 0.125], ["Ni", "16d", 0.5, 0.5, 0.5]], "relaxed_in": "AM05", "starting_structure": "a measured one from the Crystallography Open Database", "before_relaxation": {"space_group": "Fd-3m", "origin_choice": 2, "cell": {"a": 6.906}, "sites": [["Sc", "8a", 0.125, 0.125, 0.125], ["Ni", "16d", 0.5, 0.5, 0.5]]}}, "values": {"volume_Å3_per_atom": 13.18, "density_g_per_cm3": 6.82, "formation_energy_eV_per_atom": -0.524, "band_gap_eV": 0.0, "magnetic_order": "none"}, "measured": ["Measured at an unlisted temperature: a = 6.906 Å (Izvestiya Akademii Nauk SSSR, Metally, page 203, 1984; COD 1522484). The relaxed volume is 3.9% smaller."], "notes_on_the_results": {"notes": ["Relaxed ScNi₂: space group Fd-3m, 6 atoms in the primitive cell, 13.18 Å³ per atom, 6.82 g/cm³", "Neighbours: Sc has 12 Ni at 2.82 Å and 4 Sc at 2.95 Å. Ni has 6 Ni at 2.41 Å and 6 Sc at 2.82 Å [icosahedron].", "Formation energy: −0.524 eV per atom, from hcp Sc (space group P6_3/mmc) and ferromagnetic fcc Ni (space group Fm-3m).", "Magnetism: no moments. No lower state came from starting with parallel spins.", "Band gap (AM05): none, so it is a metal. The density of states at the Fermi level, averaged over about 0.1 eV, is 0.66 per eV per atom."]}, "run_times": {"this_calculation": ["VASP, AM05 single point, 4 runs (6 atoms): from 19 s (7×7×7 k-mesh, light settings) to 49 s (7×7×7 k-mesh, spin-polarised, light settings) on 16 vCPUs, summing to 2.1 min.", "The learned potential PET-OMat, finite-difference Hessian to precondition DFT's relaxation (6 atoms): 14 s on 4 vCPUs (AMD EPYC).", "VASP, AM05 relaxation (6 atoms, 6×6×6 k-mesh, 2 steps): 41 s on 16 vCPUs (Intel Xeon).", "VASP, AM05 single point with band energies (6 atoms, 8×8×8 k-mesh, bands at 68 k-points): 85 s on 16 vCPUs (AMD EPYC).", "Together these used 69 vCPU-minutes."]}}